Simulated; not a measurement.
{"step": "CH3NC(CH3)(O)NCH3* + O* → CH3NC(CH3)(O)NCH2* + OH*", "face": "Co(0001)", "about": "Part of a network of reactions for the thermal atomic layer deposition of Co on itself. The slab was cut from the crystal at rev-vdW-DF2's lattice (a = 2.478, c = 4.003 Å), and is 6.0 Å thick, with its lowest 50% of atoms held. It's a magnet in rev-vdW-DF2, with up to 1.7 μB on an atom, and the learned potentials that proposed its structures take no spin. In rev-vdW-DF2's tests of this slab with Cl, CO and an adatom, a finer k-mesh than the energies' moved an energy of adsorption by up to 0.02 eV (1.2%), a wider cell (where the site was the same) by 0.01 eV (0.7%), and more held layers by 0.02 eV (0.9%), where the percentages are of those energies' mean size. r²SCAN+rVV10 makes the clean slab a stronger magnet than rev-vdW-DF2 does (1.80 μB an atom against 1.67), and can stand apart on it: counted from CH₄ and H₂, it puts a C atom 0.67 eV higher, against at most 0.13 on the pure metals without spin.", "method": "Plane-wave PAW DFT in our DFT code. rev-vdW-DF2 made the structures and vibrations, from starts that learned potentials proposed, and r²SCAN+rVV10, optB88-vdW and RPBE are single points on those structures. optB88-vdW is close kin to rev-vdW-DF2, so their agreement shows little, and RPBE has no dispersion, so it binds large fragments too weakly. A star marks what is adsorbed. Each fragment is alone in its cell on a clean face, where a film that grows is crowded and rough. Energies are electronic, with no zero-point energy unless they say so. The slab is Co64, with its lowest 32 atoms held, in a cell of 0.85 nm² by 22.5 Å, with a dipole correction. Its k-mesh is 2×2 shifted for structures and 3×3 shifted for energies, which are extrapolated from a Gaussian smearing of 0.2 eV. Each energy had a search for lower electronic states. rev-vdW-DF2's also tested for a magnet, and the other methods have spin only where it found one. Wavenumbers are with the slab held still, so by the reduced mass the stretch of a bond to one of its atoms is too low, by up to about half where that atom is much the lighter. Reactants and products are each at their lowest found, and apart, from runs that aren't among those timed here. Atoms count as bonded within 1.22 times the sum of their covalent radii plus 0.1 Å, and hollows of different stacking aren't told apart.", "search": "The learned potential PET-MAD began 18 scans and 40 guesses with the bonds half made, and refined the lowest, which it also tried at 24 other places. Another learned potential climbed from 32 copies of the lowest tops. DFT tried 4 of the lowest paths, and a lower one may exist. Moves between sites and conformers are taken to be faster than the step. One calculator jumped between all these structures, which is the likely cause of any warning on its trajectory's energy.", "known_errors": ["Against 15 barriers of small molecules on Ru, Rh, Ir and NiAl, derived from measurements (three are those of functionals that match molecular beams, one of them RPBE), the mean absolute error was 0.41 eV (46% of the mean size) in rev-vdW-DF2, 0.50 (55%) in r²SCAN+rVV10, 0.35 (39%) in optB88-vdW and 0.16 (18%) in RPBE. On average rev-vdW-DF2 put the 7 from the gas 0.56 eV (77%) too low, the 5 splittings on the surface 0.29 eV (31%) too low and the 3 recombinations 0.28 eV (22%) too high. In rev-vdW-DF2, 29 differences between them of over 0.2 eV (0.87 on average) were 58% off, and 86% had the right sign. So rev-vdW-DF2 missed our pass mark (0.2 eV and 25%, with differences under 50% off and 85% right in sign). RPBE met it. Trends between faces are barely tested. No measured case had a halogen, a precursor or a large ligand, or was on Mo or a silicide.", "A random 162 steps were searched again on PET-MAD alone, about three times as hard and from another seed. In rev-vdW-DF2 its top was over 0.1 eV lower (about 14% of a typical barrier) in 24, and that much higher in 11. Only 10 of the lower ones were converged saddles that lead to the products, and those were at most 0.5 eV lower.", "As a test of the program alone, VASP made r²SCAN+rVV10 single points on the same structures for 1099 steps of smaller fragments without spin. Its barriers differed from our DFT code's by a mean 0.004 eV (0.6% of their mean size), and by at most 0.03."], "outcome": "The top is a saddle that was converged on DFT's forces, with a negative curvature along its mode. DFT relaxations from its two sides gave the structures before and after it. Those could stop at 0.05 eV/Å, so either may be a shelf and no true minimum.", "top_above_the_reactants_eV": {"rev-vdW-DF2": 1.26, "r²SCAN+rVV10": 1.13, "optB88-vdW": 1.35, "RPBE": 1.38, "range": "0.25 eV, 20% of their mean size (0.22 eV without RPBE)"}, "reaction_energy_eV": {"rev-vdW-DF2": 0.16, "r²SCAN+rVV10": -0.18, "optB88-vdW": 0.27, "RPBE": 0.27, "range": "0.45 eV, 205% of their mean size (0.45 eV without RPBE)", "signs": "differ"}, "rates": {"about": "By transition-state theory, at kT/h over the highest in free energy of the top and the two sides, with no tunnelling, diffusion or count of equivalent paths. Where two fragments meet, a constant is per site, and is to be multiplied by both coverages. The adsorbate's atoms vibrate harmonically on a rigid slab, with imaginary modes and those under 50 cm⁻¹ raised to that, which understates the entropy of what is loosely bound.", "°C": [200, 300, 400], "forward": {"rev-vdW-DF2_zero_point_change_to_the_top_eV": -0.17, "rev-vdW-DF2_prefactor_over_the_top_at_300_°C_per_s": "7.1e+12", "log10_rate_constant_per_s": {"rev-vdW-DF2": [1.2, 3.3, 4.7], "r²SCAN+rVV10": [2.5, 4.4, 5.7], "optB88-vdW": [0.2, 2.4, 4.0], "RPBE": [0.0, 2.3, 3.9], "range": [2.5, 2.1, 1.8], "range_without_RPBE": [2.3, 2.0, 1.7]}}, "backward": {"rev-vdW-DF2_zero_point_change_to_the_top_eV": -0.1, "rev-vdW-DF2_prefactor_over_the_top_at_300_°C_per_s": "5.4e+12", "log10_rate_constant_per_s": {"rev-vdW-DF2": [2.1, 3.9, 5.3], "r²SCAN+rVV10": [-0.2, 2.1, 3.7], "optB88-vdW": [2.2, 4.1, 5.4], "RPBE": [1.9, 3.8, 5.2], "range": [2.4, 2.0, 1.7], "range_without_RPBE": [2.4, 2.0, 1.7]}}}, "in_rev-vdW-DF2": {"apart": {"CH3NC(CH3)(O)NCH3*": "N to 2 Co (×2); O to 1 Co", "O*": "O to 3 Co", "CH3NC(CH3)(O)NCH2*": "C to 2 Co; H to 1 Co; N to 2 Co (×2); O to 1 Co", "OH*": "O to 3 Co"}, "along_the_path": {"before": {"eV_against_the_top_on_the_structures_mesh": -1.19, "parting_C1–H4_Å": 1.09, "forming_H4–O17_Å": 2.29, "bonded": "N to 2 Co (×2); O to 1 Co; O to 3 Co"}, "top": {"eV_against_the_top_on_the_structures_mesh": 0.0, "parting_C1–H4_Å": 1.46, "forming_H4–O17_Å": 1.2, "bonded": "C to 1 Co; H to 1 Co; N to 2 Co (×2); O to 1 Co; O to 3 Co"}, "after": {"eV_against_the_top_on_the_structures_mesh": -0.73, "parting_C1–H4_Å": 3.54, "forming_H4–O17_Å": 0.97, "bonded": "C to 1 Co; N to 2 Co (×2); O to 1 Co; O to 3 Co"}}, "at_the_top": {"bonds_to_the_slab_Å": {"C1–Co(s)": [2.31], "H4–Co(s)": [1.81], "N5–Co(s)": [1.94, 1.94], "O11–Co(s)": [1.88], "N12–Co(s)": [1.97, 1.99], "O17–Co(s)": [1.89, 1.89, 2.19]}, "own_bonds_Å": {"C1–N5": 1.45, "N5–C6": 1.54, "C6–C7": 1.52, "C6–O11": 1.35, "C6–N12": 1.53, "N12–C13": 1.47, "H4–O17": 1.2}, "bader_charge_e": -1.99, "bader_charges_e": {"C1": 0.07, "N5": -0.94, "C6": 1.07, "C7": 0.02, "O11": -1.07, "N12": -0.94, "C13": 0.3, "O17": -1.02}, "work_function_eV": {"clean": 5.21, "with_it": 4.25}, "d_band_centre_of_the_bonded_atoms_when_clean_eV": -1.39, "moment_of_the_cell_μB": {"clean": 106.89, "with_it": 106.01}, "largest_move_of_a_slab_atom_Å": 0.21, "wavenumbers_cm-1": "1351i 106 127 145 180 197 228 254 262 290 318 337 350 354 389 440 481 530 537 567 582 605 670 706 904 986 1017 1019 1046 1061 1070 1089 1101 1186 1216 1344 1376 1390 1400 1421 1435 1440 1544 2820 2890 2920 2955 2962 2967 3038 3047", "structure_Å": "C1 0.00 0.00 2.26; H2 0.30 0.80 2.95; H3 -0.61 -0.76 2.79; H4 -1.16 0.74 1.77; N5 1.13 -0.63 1.60; C6 2.50 -0.72 2.30; C7 2.39 -0.76 3.82; H8 3.41 -0.84 4.23; H9 1.88 0.10 4.27; H10 1.85 -1.68 4.09; O11 3.13 -1.83 1.86; N12 3.13 0.53 1.70; C13 3.22 1.68 2.61; H14 3.63 2.56 2.08; H15 3.92 1.46 3.44; H16 2.24 1.97 3.04; O17 -2.13 1.33 1.37; Co(s) -0.59 0.46 0.07; Co(s) 0.64 -1.69 0.05; Co(s) 1.85 0.52 0.20; Co(s) 3.18 -1.79 -0.02; Co(s) 4.32 0.44 0.10; Co(s) -1.86 2.67 0.06; Co(s) -3.17 0.44 0.06"}}, "run_times": ["a search for a fragment's poses with the learned potential PET-MAD (80 atoms): 1,577 s on 16 vCPUs (AMD EPYC).", "a search for a step's saddles with the learned potential PET-MAD (81 atoms): 3,025 s on 16 vCPUs (Intel Xeon).", "rev-vdW-DF2 search for a saddle and its ends in our DFT code, with the learned potential PET-MAD choosing the steps, 2 runs (81 atoms): 4,793 to 4,930 s each on 16 vCPUs (Intel Xeon).", "rev-vdW-DF2 relaxation of a slab in our DFT code (64 atoms): 82 s on 16 vCPUs (Intel Xeon).", "rev-vdW-DF2 single point on a slab in our DFT code, with a search for lower electronic states, 3 runs (64 to 81 atoms): 138 to 294 s each on 16 vCPUs (AMD EPYC, Intel Xeon).", "r²SCAN+rVV10 single point on a slab in our DFT code, with a search for lower electronic states, 2 runs (64 to 81 atoms): 241 to 891 s each on 16 vCPUs (AMD EPYC, Intel Xeon).", "optB88-vdW single point on a slab in our DFT code, with a search for lower electronic states, 2 runs (64 to 81 atoms): 176 to 277 s each on 16 vCPUs (AMD EPYC, Intel Xeon).", "RPBE single point on a slab in our DFT code, with a search for lower electronic states, 2 runs (64 to 81 atoms): 124 to 480 s each on 16 vCPUs (AMD EPYC, Intel Xeon).", "searches for saddles and their ends with a learned potential, and not DFT (81 atoms): 27 s on one shared H100.", "rev-vdW-DF2 force constants of an adsorbate by finite differences in our DFT code, 3 runs (81 atoms): 733 to 2,071 s each on 16 vCPUs (AMD EPYC, Intel Xeon)."]}